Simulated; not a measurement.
{"material": "amorphous SiO₂/largely crystalline HfO₂ with an oxide layer of 75% Be and 25% Sr", "family": "dipole layers between amorphous silica and largely crystalline hafnia", "design": {"dopant": "Be", "codopant": "Sr", "share": 25}, "added_cations_1e14_per_cm2": {"Be": 5.44, "Sr": 1.81}, "method": "Learned potentials made this structure. NEP89 quenched the two films, and PET-MAD relaxed them, and then, with every mass set to 25 u, melted the middle of the stack at 5000 K, held it at 3200 K for 4.5 ps, cooled it to 1400 K in 9 ps and then to 100 K, and relaxed it. r²SCAN at 500 eV (PAW, Γ point, dipole correction) then relaxed it for up to 12 steps, towards 0.12 eV/Å. Atoms tagged 0 stayed where the potentials put them, and those tagged 2 moved as one body. The undoped stacks' and crystalline oxides' values were calculated beforehand in the DFT code, with the same PAW files. A threshold shift is the vacuum step of a blank, which is the same stack with a layer of HfO₂, less this stack's.", "check_against_measurements": "This method missed its check: for six elements, differences between mean shifts were 0.32 V off, where 0.25 was allowed and predicting no change gives 0.44. That supports a large change's direction, and not its size. The other quantities are unchecked. No measured shift was compared for Be. Measured with Sr alone, in other stacks: the most negative of five caps of unknown dose (Kirsch et al., Applied Physics Letters, 2008), whose shifts were 0.25 to 0.6 V in size (Sivasubramani et al., VLSI Symposium 2007).", "limits": "There is no silicon channel, gate metal or fixed charge, and the layer was put at the interface by hand. The potentials have no explicit long-range electrostatics. PET-MAD's energies favour large dipoles more than r²SCAN's do, so it probably exaggerates differences between layers. The slab's free faces can set its gap. The melt's height is fixed by an assumed volume for each oxide, which the added thickness mostly repeats.", "note": "This is one small glass. Its step scatters from glass to glass by 0.6 to 1.2 V, depending on the layer, so only the mean of many is a prediction. A state's shares are as the DFT code divides it among the atoms, and another division would give other shares.", "zero_of_the_shifts": "The blank only adds HfO₂ to HfO₂, which should shift nothing, yet its vacuum step lies 0.26 ± 0.05 V from that of the stack with no layer, for an unknown cause. So the zero of these shifts is unsure by about that much, and those from the blank were mostly more negative than the measured ones.", "threshold_shift_of_all_cells_V": {"mean": -0.321, "standard_error": 0.072, "cells": 128, "mean_from_the_stack_with_no_layer": -0.056}, "r2SCAN": {"vacuum_step_hafnia_less_silica_eV": 0.018, "slab_gap_eV": 4.153, "highest_filled_state_shares": {"O": 0.96, "Si": 0.0, "Hf": 0.04, "Sr": 0.0, "Be": 0.0}, "lowest_empty_state_shares": {"O": 0.7, "Si": 0.27, "Hf": 0.01, "Sr": 0.02, "Be": 0.0}, "threshold_shift_V": -1.441, "largest_force_left_eV_per_angstrom": 0.351, "dopants": {"Be": {"effective_coordination_number": 3.32, "oxygen_bond_angstrom": 1.592, "share_of_its_oxygens_on_Si": 0.53, "share_of_its_oxygens_on_Hf": 0.59}, "Sr": {"effective_coordination_number": 6.21, "oxygen_bond_angstrom": 2.559, "share_of_its_oxygens_on_Si": 0.87, "share_of_its_oxygens_on_Hf": 0.27}}, "Si_O_Si_bridges": 38, "oxygens_on_one_Si": 20, "O_O_bonds": 0}, "structure_from_the_learned_potentials": {"cell_angstrom": [10.5, 10.5, 28.0], "elements": "O O Si O O O O O O Si Si O Si Si Si O O O Si O O O Si O O O Si Si O O Si O O O Si O Si O O Si O O O O O Si O Si O Si Si O O Si Si Si O O O O O Si O O O O Si Si O O O O Hf Hf O Hf O O Hf O Hf O O Hf Hf O Hf O Hf O O O O O O Hf O O O O O Hf O Hf O O Hf Hf O O Hf O O O O O O O O O Hf O O O O Hf O O Hf Hf Hf O O Hf O Hf Hf O O O O O Hf O Sr Sr Be Be O Be O O O O O Be O Be Be O", "tags": "1000010001111101010001000001111010010001110111011001110010010001001010101112121211112221212222111111221111212121222121221211221211112222222211221111111111111111", "positions_angstrom": [[5.059, 4.529, 10.227], [2.27, 1.735, 8.495], [4.449, 5.534, 6.298], [8.019, 7.15, 5.305], [8.524, 3.012, 6.53], [8.85, 3.455, 11.325], [5.318, 6.712, 5.557], [0.569, 9.319, 8.745], [6.514, 10.289, 7.795], [3.324, 9.978, 10.554], [1.972, 7.706, 11.94], [6.211, 8.638, 10.131], [0.294, 0.891, 15.496], [2.427, 8.174, 15.877], [6.81, 8.898, 8.613], [5.372, 3.423, 15.166], [5.598, 1.404, 5.932], [8.341, 9.105, 9.213], [6.651, 0.181, 6.197], [6.735, 7.722, 7.503], [9.37, 0.597, 7.949], [5.584, 2.54, 11.647], [8.494, 4.187, 7.642], [1.124, 5.967, 8.421], [9.398, 8.479, 6.996], [2.342, 7.92, 7.274], [1.857, 1.486, 6.907], [10.01, 3.475, 10.231], [4.636, 0.27, 11.008], [2.244, 6.784, 13.212], [6.996, 3.538, 15.679], [7.057, 4.287, 8.342], [3.023, 2.922, 10.799], [2.818, 5.676, 6.204], [5.484, 4.293, 8.687], [0.396, 2.112, 10.409], [4.62, 2.615, 6.43], [8.17, 0.663, 5.76], [8.886, 5.684, 7.226], [7.018, 9.186, 11.577], [3.237, 8.688, 11.525], [0.6, 8.564, 11.966], [1.88, 10.378, 6.676], [9.888, 6.889, 10.301], [7.854, 3.444, 14.314], [0.73, 6.1, 9.965], [4.791, 5.529, 7.893], [1.983, 1.892, 10.094], [5.984, 8.639, 12.666], [1.972, 9.331, 7.909], [1.638, 6.504, 6.954], [7.066, 2.237, 16.633], [1.239, 0.209, 16.62], [4.381, 3.586, 11.432], [9.27, 1.555, 6.626], [6.573, 7.714, 5.883], [0.596, 4.607, 10.573], [0.367, 1.914, 6.348], [4.869, 4.063, 5.698], [7.052, 0.318, 11.748], [4.868, 2.918, 8.032], [9.285, 6.987, 6.344], [3.149, 9.836, 8.901], [4.209, 4.546, 12.7], [9.59, 3.572, 8.67], [6.321, 9.27, 5.41], [5.59, 1.002, 12.129], [9.541, 9.507, 8.252], [2.082, 0.477, 10.909], [3.066, 2.214, 6.11], [2.051, 6.741, 10.629], [0.346, 6.641, 5.952], [4.676, 4.949, 18.546], [7.65, 9.026, 18.693], [0.312, 5.769, 16.581], [3.05, 0.731, 21.158], [2.407, 8.348, 17.527], [8.299, 9.823, 20.679], [6.416, 7.218, 16.379], [6.548, 7.418, 22.692], [8.652, 1.573, 17.768], [0.19, 4.106, 13.787], [10.124, 0.623, 18.999], [4.85, 1.147, 18.147], [10.049, 5.979, 21.169], [3.045, 4.604, 22.643], [8.303, 3.314, 22.265], [4.591, 3.054, 18.163], [4.801, 8.566, 22.263], [5.781, 8.918, 15.419], [1.301, 7.095, 20.877], [4.798, 1.849, 20.872], [4.8, 7.097, 20.874], [3.047, 9.855, 22.626], [3.286, 9.238, 15.098], [4.15, 5.146, 14.823], [0.855, 8.041, 15.358], [2.931, 5.849, 18.942], [6.698, 0.566, 18.922], [8.208, 7.334, 17.515], [10.048, 7.417, 22.692], [3.05, 5.978, 21.169], [5.339, 6.697, 14.322], [1.158, 6.645, 18.105], [5.177, 0.976, 13.674], [8.415, 9.965, 17.152], [6.548, 5.981, 21.166], [0.985, 5.869, 14.638], [10.053, 2.164, 22.686], [4.681, 0.831, 16.189], [8.3, 8.568, 22.264], [7.427, 4.937, 16.446], [8.304, 4.573, 20.686], [1.304, 1.848, 20.867], [1.295, 9.82, 20.679], [5.976, 8.398, 17.999], [6.552, 9.86, 22.635], [10.499, 8.433, 18.063], [4.805, 9.821, 20.68], [10.054, 4.607, 22.643], [1.289, 10.035, 18.457], [3.049, 2.161, 22.692], [6.527, 5.67, 19.038], [2.789, 6.565, 15.706], [4.795, 4.571, 20.686], [4.799, 3.314, 22.267], [8.871, 3.367, 18.419], [6.55, 4.607, 22.637], [8.383, 5.2, 18.338], [8.837, 4.535, 13.026], [9.505, 8.562, 16.091], [4.966, 5.722, 16.717], [8.298, 7.098, 20.875], [10.051, 0.729, 21.159], [6.549, 2.167, 22.688], [1.3, 8.564, 22.263], [6.549, 0.732, 21.16], [3.052, 7.415, 22.695], [10.049, 9.858, 22.634], [8.301, 1.848, 20.872], [10.066, 5.977, 19.11], [3.104, 0.523, 18.932], [1.302, 3.313, 22.265], [1.3, 4.569, 20.684], [10.262, 0.301, 12.45], [5.302, 6.538, 11.743], [1.284, 3.172, 14.304], [5.652, 8.209, 14.077], [9.789, 6.389, 13.578], [5.088, 1.791, 14.986], [2.372, 4.172, 14.84], [9.858, 1.936, 16.276], [8.052, 7.67, 14.992], [8.51, 8.666, 11.896], [7.522, 6.006, 12.725], [9.776, 7.918, 11.401], [9.87, 10.199, 14.828], [4.593, 9.9, 15.504], [8.352, 7.01, 13.596], [1.072, 1.633, 14.272]]}, "structure_after_r2SCAN": {"cell_angstrom": [10.5, 10.5, 28.0], "elements": "O O Si O O O O O O Si Si O Si Si Si O O O Si O O O Si O O O Si Si O O Si O O O Si O Si O O Si O O O O O Si O Si O Si Si O O Si Si Si O O O O O Si O O O O Si Si O O O O Hf Hf O Hf O O Hf O Hf O O Hf Hf O Hf O Hf O O O O O O Hf O O O O O Hf O Hf O O Hf Hf O O Hf O O O O O O O O O Hf O O O O Hf O O Hf Hf Hf O O Hf O Hf Hf O O O O O Hf O Sr Sr Be Be O Be O O O O O Be O Be Be O", "tags": "1000010001111101010001000001111010010001110111011001110010010001001010101112121211112221212222111111221111212121222121221211221211112222222211221111111111111111", "positions_angstrom": [[5.031, 4.5, 10.205], [2.27, 1.735, 8.495], [4.449, 5.534, 6.298], [8.019, 7.15, 5.305], [8.524, 3.012, 6.53], [8.674, 3.449, 11.151], [5.318, 6.712, 5.557], [0.569, 9.319, 8.745], [6.514, 10.289, 7.795], [3.248, 9.993, 10.561], [1.822, 7.735, 11.934], [6.121, 8.65, 10.062], [-0.362, 0.963, 15.19], [1.834, 8.248, 15.676], [6.81, 8.898, 8.613], [4.748, 3.563, 14.898], [5.598, 1.404, 5.932], [8.333, 9.123, 9.221], [6.651, 0.181, 6.197], [6.735, 7.722, 7.503], [9.37, 0.597, 7.949], [5.468, 2.543, 11.678], [8.494, 4.187, 7.642], [1.124, 5.967, 8.421], [9.398, 8.479, 6.996], [2.342, 7.92, 7.274], [1.857, 1.486, 6.907], [9.969, 3.489, 10.226], [4.553, 0.284, 11.006], [2.035, 6.735, 13.171], [6.356, 3.688, 15.274], [7.057, 4.287, 8.342], [2.953, 2.902, 10.729], [2.818, 5.676, 6.204], [5.484, 4.293, 8.687], [0.324, 2.114, 10.397], [4.62, 2.615, 6.43], [8.17, 0.663, 5.76], [8.886, 5.684, 7.226], [6.845, 9.169, 11.536], [3.098, 8.72, 11.55], [0.441, 8.539, 11.95], [1.88, 10.378, 6.676], [9.825, 6.892, 10.239], [7.21, 3.663, 13.915], [0.672, 6.107, 9.955], [4.791, 5.529, 7.893], [1.906, 1.879, 10.076], [5.712, 8.688, 12.536], [1.972, 9.331, 7.909], [1.638, 6.504, 6.954], [6.4, 2.198, 15.979], [0.592, 0.293, 16.311], [4.28, 3.578, 11.379], [9.27, 1.555, 6.626], [6.573, 7.714, 5.883], [0.547, 4.618, 10.6], [0.367, 1.914, 6.348], [4.869, 4.063, 5.698], [6.972, 0.301, 11.698], [4.868, 2.918, 8.032], [9.285, 6.987, 6.344], [3.149, 9.836, 8.901], [3.901, 4.62, 12.51], [9.59, 3.572, 8.67], [6.321, 9.27, 5.41], [5.511, 0.995, 12.146], [9.541, 9.507, 8.252], [1.98, 0.46, 10.867], [3.066, 2.214, 6.11], [1.989, 6.782, 10.608], [0.346, 6.641, 5.952], [4.0, 4.954, 18.232], [7.093, 9.012, 18.387], [-0.418, 5.879, 16.255], [2.358, 0.783, 20.813], [1.744, 8.477, 17.313], [7.608, 9.875, 20.334], [5.814, 7.165, 16.174], [5.857, 7.47, 22.348], [7.902, 1.542, 17.383], [-0.481, 4.232, 13.722], [9.37, 0.672, 18.64], [4.148, 1.144, 17.972], [9.358, 6.031, 20.824], [2.354, 4.657, 22.298], [7.611, 3.366, 21.921], [3.999, 3.06, 17.841], [4.109, 8.618, 21.918], [5.295, 8.911, 15.248], [0.609, 7.147, 20.532], [4.107, 1.901, 20.527], [4.108, 7.149, 20.53], [2.356, 9.907, 22.281], [2.769, 9.232, 14.885], [3.558, 5.252, 14.53], [0.293, 8.128, 15.063], [2.255, 5.874, 18.617], [6.066, 0.644, 18.579], [7.616, 7.336, 17.208], [9.356, 7.469, 22.347], [2.358, 6.03, 20.824], [4.889, 6.726, 14.107], [0.524, 6.705, 17.781], [5.1, 0.92, 13.674], [7.746, 9.965, 16.781], [5.857, 6.033, 20.821], [0.425, 5.95, 14.434], [9.362, 2.216, 22.341], [4.168, 0.749, 16.061], [7.608, 8.621, 21.919], [6.8, 4.994, 16.154], [7.613, 4.625, 20.341], [0.612, 1.901, 20.522], [0.604, 9.872, 20.334], [5.401, 8.368, 17.816], [5.86, 9.913, 22.29], [9.823, 8.486, 17.77], [4.113, 9.874, 20.335], [9.363, 4.659, 22.298], [0.58, 10.12, 18.148], [2.358, 2.213, 22.348], [5.847, 5.702, 18.692], [2.103, 6.603, 15.667], [4.104, 4.623, 20.342], [4.107, 3.366, 21.922], [7.984, 3.338, 18.043], [5.858, 4.66, 22.292], [7.723, 5.214, 18.063], [8.335, 4.661, 12.706], [8.894, 8.599, 15.766], [4.319, 5.771, 16.448], [7.607, 7.15, 20.53], [9.36, 0.782, 20.814], [5.858, 2.219, 22.344], [0.608, 8.616, 21.919], [5.858, 0.784, 20.816], [2.36, 7.467, 22.35], [9.357, 9.911, 22.289], [7.609, 1.9, 20.528], [9.437, 5.973, 18.771], [2.35, 0.609, 18.65], [0.611, 3.365, 21.92], [0.608, 4.621, 20.339], [9.919, 0.214, 12.191], [4.869, 6.647, 11.518], [0.653, 3.267, 14.104], [5.369, 8.201, 13.913], [9.442, 6.566, 13.018], [5.017, 1.682, 15.07], [1.772, 4.263, 14.554], [9.167, 1.979, 15.957], [7.552, 7.638, 14.617], [8.268, 8.51, 11.936], [7.096, 6.135, 12.297], [9.644, 7.598, 11.653], [9.275, 10.244, 14.505], [4.091, 9.87, 15.303], [7.91, 7.232, 13.119], [0.435, 1.738, 13.995]]}, "run_times": ["melt and quench of 2 cells with the learned potential PET-MAD, 64 runs (160 atoms): 2,404 to 5,234 s each on 4 vCPUs (AMD EPYC, Intel Xeon).", "r²SCAN relaxation, 128 runs (160 atoms): 104 to 851 s each on 16 vCPUs (AMD EPYC, Intel Xeon).", "HSE06 single point, 4 runs (160 atoms): 372 to 573 s each on 16 vCPUs (AMD EPYC, Intel Xeon)."]}